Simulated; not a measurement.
{"series": "Knocking H, kicked with any ligands of its own, off Si, along the normal", "what_changes": "the face and its ending, and with them the slab", "about": "These values are gathered from the members' own records, and the series may have further members that aren't given here. A pair of members is compared in the methods that have both. The methods disagree on it if two put it in opposite orders, each by more than any stated margin, and it's otherwise too close to tell if one is within that margin. Signs are counted likewise. A percentage is null where the mean size is within the margin. Agreement between methods doesn't show that they're right.", "quantities": [{"quantity": "the least kick that takes it off, in eV", "methods_and_checks": ["Molecular dynamics in r²SCAN in VASP, on few k-points, with each threshold found to within 3%. Where surfaces are compared, each has one site, chosen for its few bonds to the host, and beside a foreign atom if any is. It needn't be the easiest site. A group's atoms all get the same velocity, and the threshold for a recoil of just one of them could be quite different. A sample was searched again in other functionals. Three thresholds in r²SCAN were checked against electron-beam damage. A threshold's largest part is the energy to free an atom, which was checked by 24 elements' cohesive energies, without zero-point or spin–orbit terms. In r²SCAN those are a mean of 0.36 eV (6%) off, and the differences between elements 0.51 eV (25%), of which 94% have the right sign. The three thresholds meet the marks that were set beforehand, but those differences miss theirs, of 20%, so a comparison between elemental solids is rough."], "members": [{"member": "Si(100)-(2×1), with one H on each dimer atom: H from atom 72, with 1 bond to Si", "r²SCAN": 3.62}, {"member": "Si(100)-(2×1), with one NH₂ and one H on each dimer, and every NH₂ on the same side of the row: H from atom 73, with 1 bond to N", "r²SCAN": 5.3}, {"member": "Si(100)-(2×1), with one OH and one H on each dimer, and every OH on the same side of the row: H from atom 73, with 1 bond to O", "r²SCAN": 5.34}, {"member": "Si(110), with one H on each top Si atom: H from atom 72, with 1 bond to Si", "r²SCAN": 3.69}, {"member": "Si(111), with one CH₃ on each top Si atom: H from atom 64, with 1 bond to C", "r²SCAN": 5.13}, {"member": "Si(111), with one H on each top Si atom: H from atom 63, with 1 bond to Si", "r²SCAN": 3.55}, {"member": "Si(111), with one OH on each top Si atom: H from atom 64, with 1 bond to O", "r²SCAN": 5.25}]}, {"quantity": "the frozen removal energy, in eV", "methods_and_checks": ["In VASP, on few k-points. The energy to take the kicked atoms far away with every atom frozen, theirs and the slab's, as single points on the r²SCAN structure. The slab and the free atoms are each neutral, and each the lowest that a few starting spins led to. The other methods start from r²SCAN's electronic states, and only rVV10 has long-range dispersion. Nothing relaxes, so it's more than a desorption energy. It can't be measured."], "members": [{"member": "Si(100)-(2×1), with one H on each dimer atom: H from atom 72, with 1 bond to Si", "r²SCAN": 3.51, "r²SCAN+rVV10": 3.52, "PBEsol": 3.51, "RPBE": 3.35, "HSE06": 3.49}, {"member": "Si(100)-(2×1), with one NH₂ and one H on each dimer, and every NH₂ on the same side of the row: H from atom 73, with 1 bond to N", "r²SCAN": 4.65, "r²SCAN+rVV10": 4.67, "PBEsol": 4.79, "RPBE": 4.46, "HSE06": 4.78}, {"member": "Si(100)-(2×1), with one OH and one H on each dimer, and every OH on the same side of the row: H from atom 73, with 1 bond to O", "r²SCAN": 4.58, "r²SCAN+rVV10": 4.61, "PBEsol": 4.51, "RPBE": 4.21, "HSE06": 4.79}, {"member": "Si(110), with one H on each top Si atom: H from atom 72, with 1 bond to Si", "r²SCAN": 3.49, "r²SCAN+rVV10": 3.5, "PBEsol": 3.49, "RPBE": 3.33, "HSE06": 3.48}, {"member": "Si(111), with one CH₃ on each top Si atom: H from atom 64, with 1 bond to C", "r²SCAN": 4.62, "r²SCAN+rVV10": 4.64, "PBEsol": 4.82, "RPBE": 4.52, "HSE06": 4.71}, {"member": "Si(111), with one H on each top Si atom: H from atom 63, with 1 bond to Si", "r²SCAN": 3.51, "r²SCAN+rVV10": 3.52, "PBEsol": 3.51, "RPBE": 3.36, "HSE06": 3.5}, {"member": "Si(111), with one OH on each top Si atom: H from atom 64, with 1 bond to O", "r²SCAN": 4.52, "r²SCAN+rVV10": 4.54, "PBEsol": 4.4, "RPBE": 4.12, "HSE06": 4.83}], "agreement": {"margin": 0.1, "all methods": {"on_each_member's_sign": {"agree": 7, "disagree": 0}, "on_each_pair's_order": {"agree": 12, "disagree": 1, "too_close_to_tell": 8}}, "r²SCAN+rVV10 against r²SCAN": {"on_each_member's_sign": {"agree": 7, "disagree": 0}, "on_each_pair's_order": {"agree": 13, "disagree": 0, "too_close_to_tell": 8}, "mean_difference": 0.0171, "mean_absolute_difference_as_percent_of_the_mean_size": 0.4, "mean_absolute_difference_in_changes_between_members_as_percent_of_their_mean_size": 1.3}, "PBEsol against r²SCAN": {"on_each_member's_sign": {"agree": 7, "disagree": 0}, "on_each_pair's_order": {"agree": 13, "disagree": 0, "too_close_to_tell": 8}, "mean_difference": 0.0214, "mean_absolute_difference_as_percent_of_the_mean_size": 1.8, "mean_absolute_difference_in_changes_between_members_as_percent_of_their_mean_size": 20.4}, "RPBE against r²SCAN": {"on_each_member's_sign": {"agree": 7, "disagree": 0}, "on_each_pair's_order": {"agree": 13, "disagree": 0, "too_close_to_tell": 8}, "mean_difference": -0.219, "mean_absolute_difference_as_percent_of_the_mean_size": 5.3, "mean_absolute_difference_in_changes_between_members_as_percent_of_their_mean_size": 20.2}, "HSE06 against r²SCAN": {"on_each_member's_sign": {"agree": 7, "disagree": 0}, "on_each_pair's_order": {"agree": 12, "disagree": 0, "too_close_to_tell": 9}, "mean_difference": 0.1, "mean_absolute_difference_as_percent_of_the_mean_size": 2.7, "mean_absolute_difference_in_changes_between_members_as_percent_of_their_mean_size": 23.2}}}]}